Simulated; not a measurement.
{"formula": "Ba13Sr3", "space_group": "Amm2", "property": "magnetic moments under pressure", "method": {"name": "r²SCAN, from cells of slightly less and more volume with the shape and atoms relaxed, at 0 K", "program": "dft", "known_error": "In our tests of r²SCAN on three strongly magnetic metals, the net moment's fall with pressure was within 12% of the measured one in two of them, but three times too small in YFe₂, and in 29 crystals whose d ln m/d ln V was 1 or more, another meta-GGA found no magnetic order in half, and typically differed by a factor of two in the rest."}, "caution": "The crystal's structure or ground state is in some doubt; see the notes after the results.", "structure": {"cell": {"a": 9.107, "b": 14.488, "c": 15.772}, "sites": [["Ba", "2a", 0, 0, 0.0002], ["Ba", "2a", 0, 0, 0.4917], ["Ba", "2b", 0.5, 0, 0.0001], ["Ba", "4c", 0.2511, 0, 0.7431], ["Ba", "4d", 0, 0.2473, 0.1645], ["Ba", "4e", 0.5, 0.2493, 0.1622], ["Ba", "8f", 0.2516, 0.2505, 0.4123], ["Sr", "2b", 0.5, 0, 0.4913], ["Sr", "4c", 0.2522, 0, 0.249]], "relaxed_in": "r²SCAN", "starting_structure": "a calculated one from the Alexandria database"}, "values": {"log_moment_slope_with_log_volume": null, "hydrostatic_bulk_modulus_GPa": null}, "ground_state": {"method": "r²SCAN", "program": "dft", "energy_above_hull_meV_per_atom": 0, "magnetic_order": "ferromagnetic", "kind_of_order_is_decided_in_this_method": false}, "notes_on_the_results": {"notes": ["The moments end in another state, even with no strain, so the numbers that follow may be far off, and don't count as results. With 2% less and more volume (steps of 0.02 in ln V), and the shape and atoms relaxed, in the same magnetic order, the pressure changes by +0.18 and −0.18 GPa, which is a bulk modulus of 9.0 GPa. Each 1% of volume changes a by 0.29%, b by 0.41% and c by 0.30%. The integral of the spin density's size, which is 0.72 μB per atom, changes by +0.13% when squeezed and by −0.16% when stretched, so d ln m/d ln V is −0.07. The net moment changes by −0.005 and +0.001 μB per formula unit.", "The remaining notes are on the crystal's structure and ground state.", "The magnetic order is undecided, since no order with opposed spins was tried. DFT often gives a metal weak moments that the real one lacks, so this one's may not be real."]}, "run_times": {"this_property": ["r²SCAN relaxation in a fixed cell, 8 runs (16 atoms, 96 k-points, spin-polarised): from 2.6 min to 5.5 min (both of those: 2 steps) on 16 vCPUs, summing to 30 min."]}}